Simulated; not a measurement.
{"formula": "LaSF", "space_group": "P6_3/mmc", "property": "lattice thermal conductivity", "of": {"temperature_K": 300}, "method": {"name": "the phonons' Boltzmann equation with three-phonon, four-phonon and isotope scattering, and wave-like tunnelling between branches, on forces from r²SCAN", "program": "The DFT code, phono3py 4.13 and FourPhonon 1.3, with our own scripts for the force constants", "known_error": "In our test of r²SCAN near 300 K on 44 crystals that are bonded in three dimensions, it lay typically 13% above single crystals' measured values and 50% above polycrystals', and one in ten was off by a factor of 2."}, "notes": ["The crystal is taken as perfectly ordered, and any mixing of its elements on one kind of site, as in a solid solution, would usually lower the conductivity, and greatly if their masses differ widely.", "The conductivity is a mean over directions, for the perfect lattice as it is at 0 K, whether or not that survives to this temperature.", "The force constants were fitted to the forces in 92 randomly displaced supercells, with Born charges found by perturbation theory with r²SCAN.", "The strongest bonds set the cubic forces' share, which says little of a loosely held atom.", "The carriers' medians are weighted by the heat that each mode carries, and that of the free path needn't be the product of the other two. These medians follow whichever modes still carry the heat, so more scattering can raise them.", "Branches are counted from the lowest at each wavevector.", "The phonons' mesh has 2,025 wavevectors, and a listed mode's share of the heat is that of all its equivalent wavevectors together. The modes nearest Γ also stand for the longer waves that the mesh misses, so their shares, and those of the lowest frequencies, depend on the mesh.", "Tunnelling between branches is in the conductivity, and is left out of the shares of the heat and of the medians.", "Wavevectors q are in the reciprocal axes of the conventional cell.", "The remaining notes are on the crystal's structure and ground state.", "The gap in r²SCAN is typically 20 to 30% too narrow, by our tests."], "caution": "The crystal's structure or ground state is in some doubt; see the notes after the results.", "values": {"conductivity_W_per_m_K": 4.1, "conductivity_by_axis_W_per_m_K": {"a": 4.5, "b": 4.5, "c": 3.4}, "isotopically_pure_conductivity_W_per_m_K": 4.1, "conductivity_in_100_nm_grains_W_per_m_K": 3.3, "conductivity_by_axis_within_one_100_nm_grain_W_per_m_K": {"a": 3.6, "b": 3.6, "c": 2.7}, "frequency_below_which_heat_is_carried_in_100_nm_grains_cm-1": {"50%": 96, "90%": 180}, "percent_of_heat_by_the_lowest_three_branches_in_100_nm_grains": 44, "lattice_thermal_diffusivity_mm2_per_s": 2.1, "isochoric_heat_capacity_MJ_per_m3_K": 1.93, "heat_carriers": {"median_free_path_nm": 11, "median_speed_km_per_s": 2.6, "median_lifetime_ps": 4.4, "percent_of_heat_capacity_that_carries_half_the_heat": 3.4}, "frequency_below_which_heat_is_carried_cm-1": {"50%": 83, "90%": 168}, "percent_of_heat_by_frequency_cm-1": {"0 to 25": 9, "25 to 50": 19, "50 to 75": 18, "75 to 100": 15, "100 to 125": 14, "125 to 150": 11, "150 to 175": 5, "175 to 200": 2, "200 to 225": 2, "over 225": 5}, "percent_of_heat_by_branch": {"1": 14, "2": 18, "3": 20, "4": 11, "5": 14, "6": 6, "7 to 18": 17}, "modes_that_carry_the_most_heat": [{"branch": 3, "at": "q = (1/15, 0, 0)", "equivalent_wavevectors": 6, "frequency_cm-1": 36, "speed_km_per_s": 5.7, "lifetime_ps": 27, "percent_of_heat": 4.5}, {"branch": 3, "at": "q = (1/15, 0, 1/9)", "equivalent_wavevectors": 12, "frequency_cm-1": 42, "speed_km_per_s": 5.3, "lifetime_ps": 16, "percent_of_heat": 3.7}, {"branch": 2, "at": "q = (1/15, 0, 1/9)", "equivalent_wavevectors": 12, "frequency_cm-1": 23, "speed_km_per_s": 2.9, "lifetime_ps": 36, "percent_of_heat": 2.6}, {"branch": 1, "at": "q = (1/15, 0, 1/9)", "equivalent_wavevectors": 12, "frequency_cm-1": 22, "speed_km_per_s": 2.8, "lifetime_ps": 24, "percent_of_heat": 1.6}, {"branch": 3, "at": "q = (1/15, 0, 2/9)", "equivalent_wavevectors": 12, "frequency_cm-1": 56, "speed_km_per_s": 4.7, "lifetime_ps": 11, "percent_of_heat": 1.5}, {"branch": 3, "at": "q = (0, 0, 1/9)", "equivalent_wavevectors": 2, "frequency_cm-1": 23, "speed_km_per_s": 4.7, "lifetime_ps": 46, "percent_of_heat": 1.4}, {"branch": 1, "at": "q = (1/15, 0, 0)", "equivalent_wavevectors": 6, "frequency_cm-1": 17, "speed_km_per_s": 2.7, "lifetime_ps": 36, "percent_of_heat": 1.4}, {"branch": 2, "at": "q = (1/15, 0, 2/9)", "equivalent_wavevectors": 12, "frequency_cm-1": 34, "speed_km_per_s": 2.9, "lifetime_ps": 23, "percent_of_heat": 1.3}], "heat_capacity_weighted_anharmonic_linewidth_percent_of_frequency": 2.3, "cubic_forces_at_classical_thermal_displacements_percent_of_harmonic": 15, "four_phonon_percent_of_heat_carrying_phonons_scattering": 6, "tunnelling_percent_of_conductivity": 4}, "structure": {"cell": {"a": 4.175, "c": 7.806}, "sites": [["La", "2c", "1/3", "2/3", 0.25], ["S", "2a", 0, 0, 0], ["F", "2d", "1/3", "2/3", 0.75]], "relaxed_in": "r²SCAN", "starting_structure": "a calculated one from the Open Quantum Materials Database"}, "ground_state": {"method": "r²SCAN", "program": "dft", "energy_above_hull_meV_per_atom": 30, "magnetic_order": "none"}, "notes_on_the_results": {"notes": ["The conductivity would be 7% higher without four-phonon scattering, and 1% lower in the relaxation-time approximation.", "Our own correction for the longest sound waves, which phono3py's mesh samples poorly, gives 7% of the conductivity.", "The grains' walls are taken to scatter every phonon. The conductivity in grains includes 0.18 W/(m K) of tunnelling, which was calculated again with the walls' scattering added to the modes' widths. The values by axis within one grain include tunnelling.", "Tunnelling isn't calculated again for the mean values without four-phonon scattering and with one isotope of each element, but is held at 0.18 W/(m K).", "By the fitted force constants, the lowest optical mode at Γ is 80 cm⁻¹, moving the atoms mostly perpendicular to c, with 94% of its kinetic energy on La; and the lowest mode of the waves that double the cell, at A, is 57 cm⁻¹, moving the atoms mostly perpendicular to c, with 83% of its kinetic energy on La. A mode can be low because its atoms are heavy, so these shares needn't show which atom is held most loosely.", "A separate calculation of its harmonic spectrum, by frozen waves, found no imaginary mode at its own wavevectors.", "The remaining notes are on the crystal's structure and ground state.", "The crystal lies 30 meV per atom above another structure of this formula, a measured one (COD 1521890) in space group P4/nmm."]}, "run_times": {"this_property": ["Drawing of randomly displaced supercells: 1 s on 4 vCPUs (AMD EPYC).", "r²SCAN single point, 96 runs: from 9 s (18 atoms, 2×2×2 k-mesh) to 39 s (30 atoms, 2×2×2 k-mesh) on 4 vCPUs (Intel Xeon), summing to 38 min.", "r²SCAN DFPT permittivity and Born charges with their ground state (6 atoms, 196 k-points, further k-points of its own for the field's response): 47 s on 4 vCPUs (Intel Xeon).", "phono3py and FourPhonon, phonon Boltzmann transport with three-phonon scattering and randomly sampled four-phonon processes, after a fit of force constants to given forces (6 atoms, 2,025 three-phonon q-points): 2.6 min on 16 vCPUs (AMD EPYC).", "Together these used 3.2 vCPU-hours."]}}